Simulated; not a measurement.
{"formula": "Cr2IrB2", "space_group": "Pnnm", "property": "orbital make-up of the electronic states", "method": {"name": "r²SCAN, with Löwdin's projections of the states", "program": "our DFT code", "known_error": "In our tests on 61 crystals, our DFT code and VASP agreed within 0.05 eV on a centre and 1 point on a share nine times in ten, but another choice of orbitals often changes a share by 10 to 60% of itself, and typically moves a centre by 0.1 eV, or by 0.3 for an early metal's d and 0.7 for a metal's p."}, "notes": ["Our DFT code projects the states on free atoms' orbitals, made orthogonal by Löwdin's method, and our own script averages over energy, so counts and shares are approximate.", "A shell's centre is the mean energy of the middle 80% of its filled states, over all its element's atoms, and its marks are the means around their 10% and 90% points. Its count includes its share of the bonds, so a formally empty shell has one too.", "Energies are from the Fermi level, and states are counted down to −12 eV, or −17 for Cr 3d and B 2p. A shell may have gaps between its marks, so its centre is a mean and needn't be a level. Weight in a distant band can pull a mark far out, and the centre too.", "Densities of states are of both spins, and are converged to about 5%, except beside narrow peaks and in dips. Those at the Fermi level are averaged over about 0.1 eV, so beside a steep edge they take in its tail.", "The rest of the states lies in shells that aren't named, such as most elements' outer s, or in no orbital, as between the atoms. Most metals' empty p shells aren't projected on, so their neighbours' counts and shares take in part of that weight.", "These states are calculated without spin–orbit coupling, which would split Ir 5d.", "The remaining notes are on the crystal's structure and ground state.", "r²SCAN puts the magnetic metals Cr, Fe and Co too low in energy beside many of their compounds, so one that has been made can seem unstable, most of all where that element is among its competing phases.", "r²SCAN can give a metal moments that are too large, or that the real one lacks, and can choose the wrong order."], "values": {"filled_shells": {"Cr 3d": {"electrons_per_atom": 5.0, "centre_eV": -2.46, "lower_mark_eV": -6.0, "upper_mark_eV": -0.5}, "Ir 5d": {"electrons_per_atom": 7.8, "centre_eV": -3.98, "lower_mark_eV": -6.5, "upper_mark_eV": -1.0}, "B 2p": {"electrons_per_atom": 2.6, "centre_eV": -5.02, "lower_mark_eV": -8.7, "upper_mark_eV": -1.7}}, "states_at_the_fermi_level_per_eV_per_atom": 0.42, "mean_states_per_eV_per_atom_in_ranges_from_the_fermi_level": {"−1.5 to 0 eV": 0.7, "−0.3 to 0 eV": 0.5, "0 to 0.3 eV": 0.29, "0 to 1.5 eV": 0.57}, "shares_at_the_fermi_level_percent": {"Cr 3d": 63, "Ir 5d": 20, "B 2p": 11, "the rest": 6}, "states_at_the_fermi_level_per_eV_per_atom_of_its_element": {"Cr 3d": 0.66, "Ir 5d": 0.41, "B 2p": 0.11}}, "structure": {"cell": {"a": 6.987, "b": 9.013, "c": 3.237}, "sites": [["Cr", "4g", 0.0759, 0.1308, 0], ["Cr", "4g", 0.3104, 0.87, 0], ["Ir", "4g", 0.1257, 0.6096, 0], ["B", "4g", 0.3797, 0.2618, 0], ["B", "4g", 0.3824, 0.4586, 0]], "relaxed_in": "r²SCAN", "starting_structure": "a calculated one from the Materials Project"}, "ground_state": {"method": "r²SCAN", "program": "our DFT code", "energy_above_hull_meV_per_atom": 20, "magnetic_order": "antiferromagnetic"}, "notes_on_the_results": {"notes": ["Within 1.5 eV of the Fermi level the density of states, per eV and atom and averaged over about 0.1 eV, is highest (0.89) at −0.65 eV. Within 1.5 eV of the Fermi level it is lowest (0.21) at +0.15 eV.", "The remaining notes are on the crystal's structure and ground state.", "Another structure of this formula, one from the Materials Project in space group Cmcm, lies 18 meV per atom below the crystal."]}, "run_times": {"this_property": ["Our DFT code, r²SCAN single point with density of states (20 atoms, 220 k-points, 1,600-point k-mesh for the density of states, spin-polarised): 3.9 min on 16 vCPUs (AMD EPYC)."]}}